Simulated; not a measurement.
{"formula": "Rb2SnBr6", "space_group": "I4/m", "property": "electric field gradients and quadrupole couplings", "method": {"name": "r²SCAN+rVV10", "program": "dft", "known_error": "In our tests on 74 crystals, 83 quadrupole couplings of various elements lay typically 10% from the measured ones, and within 25% four times in five, though small ones can be far off."}, "notes": ["The gradients are for atoms at rest. Vzz is the tensor's principal value of largest size. A coupling is the size of eQVzz/h, for the isotope's tabulated quadrupole moment Q (Stone, IAEA, INDC(NDS)-0833, 2021). A site's number counts its element's sites in the structure's order.", "Spin–orbit coupling is left out, which can move the gradients at and beside Sn. In our tests it moved some heavy elements' by next to nothing, and Bi's in Bi₂Se₃ by over half.", "The remaining notes are on the crystal's structure and ground state.", "The gap of a halide in r²SCAN+rVV10 is typically 25 to 35% too narrow, by our tests."], "values": {"sites": {"Rb": {"Vzz_1e21_V_per_m2": -0.23, "asymmetry": 0.0, "isotope": "87Rb", "quadrupole_coupling_size_MHz": 0.754, "highest_NQR_line_MHz": 0.377}, "Sn": {"Vzz_1e21_V_per_m2": 0.34, "asymmetry": 0.0}, "Br1": {"Vzz_1e21_V_per_m2": 35.1, "asymmetry": 0.0, "Vzz_axis": "along c (towards a neighbouring Sn)", "isotope": "79Br", "quadrupole_coupling_size_MHz": 262, "highest_NQR_line_MHz": 131}, "Br2": {"Vzz_1e21_V_per_m2": 35.7, "asymmetry": 0.01, "Vzz_axis": "at right angles to c (towards a neighbouring Sn)", "isotope": "79Br", "quadrupole_coupling_size_MHz": 266, "highest_NQR_line_MHz": 133}}}, "structure": {"cell": {"a": 7.461, "c": 10.667}, "sites": [["Rb", "4d", 0, 0.5, 0.25], ["Sn", "2a", 0, 0, 0], ["Br", "4e", 0, 0, 0.2454], ["Br", "8h", 0.2314, 0.263, 0]], "relaxed_in": "r²SCAN+rVV10", "starting_structure": "a calculated one from the Open Quantum Materials Database"}, "ground_state": {"method": "r²SCAN+rVV10", "program": "dft", "energy_above_hull_meV_per_atom": 0, "magnetic_order": "none"}, "notes_on_the_results": {"notes": ["By Löwdin's projections, Br1's p orbital along the axis of Vzz holds 1.58 electrons, and the two across it 1.94 each on average; Br2's p orbital along the axis of Vzz holds 1.57 electrons, and the two across it 1.94 each on average. These counts move charge from anions to cations, so they compare only between sites with like neighbours, and to about 0.03 electron. In our tests such counts followed large changes of a gradient, but not always those of about 10%."]}, "run_times": {"this_property": ["r²SCAN+rVV10 single point with electric field gradients (9 atoms, 5×5×5 k-mesh): 14 s on 4 vCPUs (Intel Xeon).", "r²SCAN+rVV10 single point (9 atoms, 5×5×5 k-mesh): 15 s on 4 vCPUs (Intel Xeon).", "Together these used 1.9 vCPU-minutes."]}}